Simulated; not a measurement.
{"material": "amorphous SiO₂/largely crystalline HfO₂ with an oxide layer of 75% La and 25% Lu", "family": "dipole layers between amorphous silica and largely crystalline hafnia", "design": {"dopant": "Lu", "codopant": "La", "share": 75}, "added_cations_1e14_per_cm2": {"La": 5.44, "Lu": 1.81}, "method": "Learned potentials made this structure. NEP89 quenched the two films, and PET-MAD relaxed them, and then, with every mass set to 25 u, melted the middle of the stack at 5000 K, held it at 3200 K for 4.5 ps, cooled it to 1400 K in 9 ps and then to 100 K, and relaxed it. r²SCAN at 500 eV (PAW, Γ point, dipole correction) then relaxed it for up to 12 steps, towards 0.12 eV/Å. Atoms tagged 0 stayed where the potentials put them, and those tagged 2 moved as one body. The undoped stacks' and crystalline oxides' values were calculated beforehand in the DFT code, with the same PAW files. A threshold shift is the vacuum step of a blank, which is the same stack with a layer of HfO₂, less this stack's.", "check_against_measurements": "This method missed its check: for six elements, differences between mean shifts were 0.32 V off, where 0.25 was allowed and predicting no change gives 0.44. That supports a large change's direction, and not its size. The other quantities are unchecked. No measured shift was compared for Lu.", "limits": "There is no silicon channel, gate metal or fixed charge, and the layer was put at the interface by hand. The potentials have no explicit long-range electrostatics. PET-MAD's energies favour large dipoles more than r²SCAN's do, so it probably exaggerates differences between layers. The slab's free faces can set its gap. The melt's height is fixed by an assumed volume for each oxide, which the added thickness mostly repeats.", "note": "This is one small glass. Its step scatters from glass to glass by 0.6 to 1.2 V, depending on the layer, so only the mean of many is a prediction. A state's shares are as the DFT code divides it among the atoms, and another division would give other shares.", "zero_of_the_shifts": "The blank only adds HfO₂ to HfO₂, which should shift nothing, yet its vacuum step lies 0.26 ± 0.05 V from that of the stack with no layer, for an unknown cause. So the zero of these shifts is unsure by about that much, and those from the blank were mostly more negative than the measured ones.", "threshold_shift_of_all_cells_V": {"mean": -0.518, "standard_error": 0.065, "cells": 128, "mean_from_the_stack_with_no_layer": -0.254}, "r2SCAN": {"vacuum_step_hafnia_less_silica_eV": -0.633, "slab_gap_eV": 3.63, "highest_filled_state_shares": {"O": 0.92, "Si": 0.0, "Hf": 0.05, "La": 0.01, "Lu": 0.02}, "lowest_empty_state_shares": {"O": 0.41, "Si": 0.0, "Hf": 0.59, "La": 0.0, "Lu": 0.0}, "threshold_shift_V": -1.221, "largest_force_left_eV_per_angstrom": 0.09, "dopants": {"La": {"effective_coordination_number": 5.46, "oxygen_bond_angstrom": 2.445, "share_of_its_oxygens_on_Si": 0.45, "share_of_its_oxygens_on_Hf": 0.66}, "Lu": {"effective_coordination_number": 5.36, "oxygen_bond_angstrom": 2.189, "share_of_its_oxygens_on_Si": 0.18, "share_of_its_oxygens_on_Hf": 0.73}}, "Si_O_Si_bridges": 41, "oxygens_on_one_Si": 13, "O_O_bonds": 0}, "structure_from_the_learned_potentials": {"cell_angstrom": [10.5, 10.5, 29.0], "elements": "O O O O O O O O O O Si O O Si O Si O Si Si Si O O Si O Si Si O O O O O O O O O Si Si Si Si O O O O Si Si Si Si O O O O O O Si O Si Si Si O Si Si O O O Si O O O O O O O Hf O O Hf O O O Hf Hf O Hf O Hf Hf Hf Hf O Hf O O Hf O O O Hf Hf Hf O O O O O O O O O O O O Hf Hf O Hf Hf O O O Hf O O Hf O O O O O Hf O O O O O O Hf O O Hf O O O O Hf La O La La Lu O La O O La Lu O O O La O O O O O", "tags": "00000010100110011001011100111000000101111111001101010010101110101011111111121122221111221121212211222221111222121122121111112121212212212211222211111111111111111111", "positions_angstrom": [[5.554, 1.892, 6.1], [6.562, 4.452, 5.591], [10.26, 9.547, 7.537], [0.335, 1.472, 8.656], [4.855, 10.169, 7.464], [3.696, 0.195, 5.123], [7.8, 3.934, 9.867], [0.95, 10.071, 5.21], [8.185, 8.866, 14.657], [6.982, 8.707, 7.565], [5.445, 3.518, 6.394], [2.131, 5.922, 12.57], [5.191, 1.377, 11.254], [2.313, 3.588, 6.027], [0.058, 5.784, 7.802], [4.516, 6.345, 9.476], [10.36, 4.73, 18.032], [0.138, 5.9, 6.188], [1.889, 1.726, 8.259], [2.354, 6.969, 11.379], [4.656, 7.613, 8.369], [1.578, 6.814, 9.919], [0.411, 1.052, 15.823], [9.063, 3.421, 12.22], [2.177, 0.62, 5.584], [10.296, 10.442, 8.866], [7.833, 5.73, 11.94], [1.962, 8.463, 11.896], [0.612, 1.555, 14.287], [8.821, 9.131, 5.506], [3.919, 3.954, 5.936], [5.776, 3.847, 7.984], [0.394, 7.495, 5.838], [2.238, 0.575, 7.192], [6.264, 9.827, 5.324], [4.914, 10.285, 11.19], [7.304, 8.705, 5.952], [4.913, 2.808, 11.983], [0.544, 5.689, 9.39], [10.4, 4.561, 14.888], [8.759, 10.402, 9.402], [6.01, 5.773, 9.67], [3.936, 6.936, 10.866], [2.891, 3.804, 9.818], [7.601, 5.665, 6.034], [6.919, 4.729, 8.788], [7.817, 9.582, 10.445], [3.446, 10.075, 10.536], [7.612, 5.646, 7.656], [3.579, 5.067, 9.0], [9.173, 5.46, 5.587], [7.99, 10.23, 11.869], [2.057, 3.175, 7.575], [10.387, 9.056, 5.994], [0.902, 9.697, 9.785], [5.102, 0.3, 5.98], [3.958, 3.008, 15.0], [5.566, 8.991, 8.33], [1.294, 4.28, 9.928], [1.889, 9.886, 11.083], [7.799, 4.103, 11.532], [7.103, 7.134, 5.497], [8.069, 7.983, 10.38], [1.957, 2.213, 5.161], [8.854, 6.865, 11.297], [1.336, 4.87, 5.677], [6.065, 9.665, 9.867], [9.574, 7.575, 12.536], [3.75, 3.695, 11.211], [9.718, 5.932, 10.273], [2.842, 2.158, 9.511], [5.305, 9.439, 12.443], [3.144, 2.843, 19.423], [2.957, 0.887, 18.881], [7.788, 9.803, 20.057], [1.273, 7.296, 22.344], [0.51, 2.341, 16.827], [7.892, 2.333, 20.143], [8.273, 5.93, 23.82], [10.023, 4.631, 23.449], [4.776, 2.047, 22.347], [4.776, 5.927, 23.816], [8.668, 6.42, 18.211], [4.328, 6.292, 17.25], [0.152, 4.677, 20.043], [6.468, 8.131, 19.613], [6.521, 9.88, 23.446], [6.526, 4.634, 23.447], [8.586, 4.758, 19.687], [3.037, 9.674, 19.893], [6.522, 8.407, 22.054], [8.043, 5.132, 16.676], [1.272, 2.045, 22.348], [2.788, 8.437, 18.353], [1.272, 8.736, 23.869], [8.271, 0.678, 23.824], [1.172, 4.399, 16.486], [9.736, 9.106, 19.846], [10.021, 9.881, 23.447], [3.024, 3.157, 22.063], [10.023, 3.157, 22.061], [8.27, 8.737, 23.866], [4.777, 3.487, 23.874], [2.545, 3.876, 14.928], [8.287, 7.416, 20.286], [4.439, 4.57, 19.857], [5.001, 2.124, 20.224], [4.77, 0.678, 23.819], [10.023, 8.407, 22.057], [3.023, 8.408, 22.057], [6.391, 3.565, 18.054], [8.273, 7.295, 22.342], [6.532, 4.217, 19.907], [1.284, 10.19, 16.107], [4.772, 7.296, 22.342], [3.024, 4.631, 23.449], [10.306, 7.403, 18.94], [1.274, 5.926, 23.817], [6.557, 6.048, 18.829], [6.593, 0.837, 19.604], [7.37, 0.838, 17.777], [5.197, 9.794, 19.373], [5.994, 5.301, 16.754], [3.847, 1.752, 15.943], [8.274, 3.488, 23.874], [7.393, 8.146, 17.843], [10.02, 5.878, 21.862], [9.769, 9.798, 18.014], [8.273, 2.045, 22.349], [4.603, 7.4, 20.227], [1.272, 3.485, 23.877], [3.016, 0.629, 21.862], [3.93, 8.496, 14.958], [3.023, 5.88, 21.863], [10.019, 0.629, 21.864], [3.435, 6.131, 19.033], [4.773, 8.735, 23.87], [6.52, 0.629, 21.863], [8.086, 9.668, 16.594], [1.604, 5.976, 19.893], [1.27, 0.677, 23.821], [6.525, 5.879, 21.859], [6.526, 3.158, 22.06], [3.022, 9.882, 23.447], [3.896, 10.135, 16.617], [6.247, 6.584, 15.08], [9.793, 10.084, 13.286], [8.638, 2.771, 17.58], [5.993, 8.657, 14.308], [9.29, 0.659, 15.736], [3.439, 6.366, 14.774], [9.472, 7.431, 16.484], [4.307, 2.572, 13.452], [0.763, 3.471, 13.04], [0.828, 8.257, 17.195], [6.143, 9.872, 15.974], [1.158, 9.422, 20.363], [1.196, 0.472, 12.002], [8.727, 6.36, 14.623], [1.679, 6.371, 16.31], [6.324, 3.595, 12.031], [2.674, 4.127, 18.0], [1.27, 2.962, 20.235], [5.043, 4.136, 15.439]]}, "structure_after_r2SCAN": {"cell_angstrom": [10.5, 10.5, 29.0], "elements": "O O O O O O O O O O Si O O Si O Si O Si Si Si O O Si O Si Si O O O O O O O O O Si Si Si Si O O O O Si Si Si Si O O O O O O Si O Si Si Si O Si Si O O O Si O O O O O O O Hf O O Hf O O O Hf Hf O Hf O Hf Hf Hf Hf O Hf O O Hf O O O Hf Hf Hf O O O O O O O O O O O O Hf Hf O Hf Hf O O O Hf O O Hf O O O O O Hf O O O O O O Hf O O Hf O O O O Hf La O La La Lu O La O O La Lu O O O La O O O O O", "tags": "00000010100110011001011100111000000101111111001101010010101110101011111111121122221111221121212211222221111222121122121111112121212212212211222211111111111111111111", "positions_angstrom": [[5.554, 1.892, 6.1], [6.562, 4.452, 5.591], [10.26, 9.547, 7.537], [0.335, 1.472, 8.656], [4.855, 10.169, 7.464], [3.696, 0.195, 5.123], [7.795, 3.932, 9.856], [0.95, 10.071, 5.21], [8.063, 9.016, 14.553], [6.982, 8.707, 7.565], [5.445, 3.518, 6.394], [2.035, 5.937, 12.454], [5.15, 1.458, 11.179], [2.313, 3.588, 6.027], [0.058, 5.784, 7.802], [4.51, 6.341, 9.457], [10.188, 4.908, 17.864], [0.138, 5.9, 6.188], [1.889, 1.726, 8.259], [2.334, 7.004, 11.305], [4.656, 7.613, 8.369], [1.579, 6.871, 9.837], [0.274, 1.229, 15.693], [8.992, 3.435, 12.19], [2.177, 0.62, 5.584], [10.296, 10.442, 8.866], [7.8, 5.779, 11.871], [1.999, 8.491, 11.855], [0.527, 1.71, 14.163], [8.821, 9.131, 5.506], [3.919, 3.954, 5.936], [5.776, 3.847, 7.984], [0.394, 7.495, 5.838], [2.238, 0.575, 7.192], [6.264, 9.827, 5.324], [4.851, 10.375, 11.092], [7.304, 8.705, 5.952], [4.865, 2.865, 11.951], [0.536, 5.73, 9.377], [10.276, 4.736, 14.716], [8.745, 10.431, 9.361], [5.999, 5.764, 9.664], [3.926, 6.928, 10.842], [2.873, 3.841, 9.785], [7.601, 5.665, 6.034], [6.919, 4.729, 8.788], [7.769, 9.629, 10.385], [3.394, 10.143, 10.424], [7.612, 5.646, 7.656], [3.562, 5.087, 8.942], [9.173, 5.46, 5.587], [7.89, 10.299, 11.795], [2.057, 3.175, 7.575], [10.387, 9.056, 5.994], [0.869, 9.666, 9.778], [5.102, 0.3, 5.98], [3.823, 3.153, 14.907], [5.566, 8.991, 8.33], [1.28, 4.323, 9.913], [1.871, 9.908, 11.054], [7.75, 4.141, 11.512], [7.103, 7.134, 5.497], [8.001, 8.025, 10.31], [1.957, 2.213, 5.161], [8.808, 6.928, 11.232], [1.336, 4.87, 5.677], [6.039, 9.727, 9.811], [9.52, 7.678, 12.447], [3.73, 3.769, 11.171], [9.711, 5.994, 10.248], [2.831, 2.191, 9.505], [5.207, 9.484, 12.312], [2.953, 3.024, 19.213], [2.75, 1.052, 18.713], [7.574, 9.994, 19.861], [1.059, 7.478, 22.13], [0.349, 2.512, 16.697], [7.688, 2.504, 19.951], [8.058, 6.112, 23.605], [9.809, 4.813, 23.234], [4.561, 2.229, 22.132], [4.561, 6.11, 23.602], [8.507, 6.594, 18.042], [4.181, 6.469, 17.072], [-0.048, 4.843, 19.868], [6.265, 8.312, 19.381], [6.307, 10.062, 23.232], [6.312, 4.816, 23.232], [8.389, 4.92, 19.494], [2.826, 9.854, 19.724], [6.307, 8.589, 21.84], [7.881, 5.262, 16.516], [1.058, 2.227, 22.134], [2.589, 8.562, 18.214], [1.058, 8.918, 23.655], [8.057, 0.86, 23.609], [1.004, 4.577, 16.327], [9.522, 9.308, 19.663], [9.807, 10.064, 23.232], [2.81, 3.339, 21.848], [9.809, 3.339, 21.846], [8.056, 8.919, 23.652], [4.562, 3.669, 23.659], [2.4, 3.994, 14.798], [8.072, 7.601, 20.082], [4.237, 4.772, 19.668], [4.801, 2.308, 20.019], [4.555, 0.86, 23.604], [9.809, 8.589, 21.842], [2.809, 8.59, 21.842], [6.182, 3.738, 17.879], [8.058, 7.477, 22.127], [6.314, 4.407, 19.726], [1.124, 10.352, 15.972], [4.558, 7.478, 22.128], [2.81, 4.813, 23.234], [10.124, 7.599, 18.802], [1.06, 6.108, 23.603], [6.384, 6.232, 18.63], [6.385, 1.02, 19.391], [7.21, 1.053, 17.59], [5.004, 9.979, 19.073], [5.839, 5.464, 16.602], [3.724, 1.965, 15.935], [8.06, 3.67, 23.659], [7.237, 8.32, 17.629], [9.806, 6.06, 21.647], [9.58, 9.963, 17.828], [8.059, 2.227, 22.134], [4.412, 7.586, 20.021], [1.058, 3.667, 23.662], [2.801, 0.811, 21.648], [3.801, 8.645, 14.822], [2.809, 6.062, 21.648], [9.804, 0.811, 21.649], [3.214, 6.331, 18.816], [4.558, 8.918, 23.656], [6.306, 0.812, 21.648], [7.907, 9.902, 16.444], [1.401, 6.129, 19.705], [1.056, 0.859, 23.606], [6.31, 6.062, 21.645], [6.312, 3.34, 21.845], [2.807, 10.065, 23.233], [3.738, 10.289, 16.476], [6.102, 6.733, 14.933], [9.692, 10.228, 13.226], [8.476, 2.99, 17.438], [5.872, 8.797, 14.199], [9.157, 0.834, 15.558], [3.32, 6.507, 14.657], [9.37, 7.505, 16.339], [4.218, 2.602, 13.399], [0.705, 3.617, 12.908], [0.665, 8.422, 17.052], [5.976, 10.087, 15.811], [0.951, 9.635, 20.172], [1.164, 0.498, 11.948], [8.58, 6.48, 14.502], [1.556, 6.53, 16.203], [6.27, 3.661, 12.018], [2.508, 4.316, 17.807], [1.073, 3.132, 20.025], [4.882, 4.325, 15.261]]}, "run_times": ["melt and quench of 2 cells with the learned potential PET-MAD, 64 runs (164 atoms): 2,238 to 6,788 s each on 4 vCPUs (AMD EPYC, Intel Xeon).", "r²SCAN relaxation, 128 runs (164 atoms): 142 to 1,430 s each on 16 vCPUs (AMD EPYC, Intel Xeon).", "HSE06 single point, 4 runs (164 atoms): 454 to 847 s each on 16 vCPUs (AMD EPYC, Intel Xeon)."]}